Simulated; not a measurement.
{"material": "amorphous Y₀.₇Zr₀.₃O₁.₆₅ on 4H-SiC", "family": "amorphous insulators on GaN and silicon carbide", "design": {"channel": "4H-SiC", "host": "Y", "guest": "Zr", "share": 0.3, "nitrogen": 0}, "what": "one periodic stack of partly crystallised Y₀.₇Zr₀.₃O₁.₆₅ and 4H-SiC(0001), with two interfaces", "formula": "Y24Zr10C120H24O68Si120", "method": "Quenched from the melt with the learned potential PET-MAD, and partly relaxed in r²SCAN with the channel's inner planes held. The barriers use this stack's line-up, HSE06 edges for the channel, and dielectric-dependent PBE0 edges for the vibrating glass. The channel is two mirrored halves, whose backs are capped with hydrogen and face each other across a gap.", "check_against_measurements": {"summary": "Barriers for holes were compared with 18 photoemission values from three groups, mostly of simple oxides on GaN. A change of insulator within one group's values was 0.63 eV off, against 1.03 eV for predicting no change, but among the metal oxides alone it was hardly better than predicting no change. Barriers for electrons failed the same check (1.6 eV off, no better than no change), and oxynitrides, the interface's own dipole and the other properties are unchecked.", "properties": {"barrier for holes": {"bar": "missed, with an error in a change of 0.63 eV, where 0.5 was allowed and predicting no change gives 1.03", "least_change_taken_as_resolved": "0.65 eV"}}, "failed": {"barrier for electrons": "an error in a change of 1.63 eV, against a bar of 0.50 and 1.60 for predicting no change"}}, "known_limit": "Against 12 measured cases on GaN and SiC, ten of this method's conduction edges were within about 0.8 eV, as often high as low. MgO's was about 3 eV too low, and that of an oxide of Al and Ti 1.5 eV too high. So a change in the barrier for electrons between insulators was no better than predicting none.", "caveats": ["By our own rule, a cell is partly crystallised if its cations' strongest Bragg peak is over half a perfect crystal's. Glassy ones have 0.15 to 0.4 of it, and some lie between.", "The hybrid's gaps of these glasses can miss those of real films by about 2 eV either way. Silica's is 9.9 eV against a measured 8.9 (Afanas'ev and Stesmans, 2000), and MgO's barriers on GaN are 2.3 eV for holes and 0.1 for electrons, against a measured 1.2 and 2.8 (Supardan and colleagues, 2019)."], "caution": "Some of these results are doubtful; see the notes after them.", "quench_ps": 13.8, "partly_crystallised": true, "strongest_bragg_peak_of_the_cations": 0.587, "barriers_ev": {"electrons": 0.261, "holes": 2.632}, "r2scan_gap_at_one_k_point_ev": 2.608, "largest_force_left_ev_angstrom": 0.056, "structure_from_learned_potential": {"lattice_angstrom": [[9.228, 5.328, 0.0], [-9.228, 5.328, 0.0], [0.0, 0.0, 45.092]], "sites_fractional": [["Si", 0.9966, 0.5021, 0.6063], ["Si", 0.1731, 0.8372, 0.6072], ["Si", 0.0025, 0.9999, 0.6067], ["Si", 0.1633, 0.336, 0.6078], ["Si", 0.3315, 0.6691, 0.6096], ["Si", 0.3305, 0.1696, 0.6089], ["Si", 0.4968, 0.4996, 0.6087], ["Si", 0.6678, 0.8355, 0.6088], ["Si", 0.506, 0.0106, 0.6091], ["Si", 0.6677, 0.3367, 0.6092], ["Si", 0.8366, 0.6678, 0.6083], ["Si", 0.8342, 0.1722, 0.6077], ["C", 0.1682, 0.6687, 0.5936], ["C", 0.3374, 0.0061, 0.5942], ["C", 0.1657, 0.1698, 0.5936], ["C", 0.3327, 0.503, 0.5948], ["C", 0.5009, 0.8372, 0.5959], ["C", 0.4995, 0.3351, 0.5951], ["C", 0.6666, 0.6678, 0.5952], ["C", 0.8335, 0.002, 0.5947], ["C", 0.6692, 0.1721, 0.5938], ["C", 0.83, 0.5016, 0.5933], ["C", 0.0026, 0.8332, 0.5937], ["C", 0.9992, 0.3352, 0.5932], ["Si", 0.1673, 0.6671, 0.552], ["Si", 0.3344, 0.0014, 0.5523], ["Si", 0.1666, 0.1673, 0.5519], ["Si", 0.3332, 0.5007, 0.5524], ["Si", 0.4999, 0.8339, 0.5528], ["Si", 0.5, 0.3336, 0.5526], ["Si", 0.6665, 0.6666, 0.5525], ["Si", 0.833, 0.0002, 0.5522], ["Si", 0.6669, 0.1678, 0.5521], ["Si", 0.8322, 0.5001, 0.5519], ["Si", 0.0004, 0.8328, 0.5519], ["Si", 0.9997, 0.3332, 0.5517], ["C", 0.1667, 0.5, 0.5381], ["C", 0.3333, 0.8333, 0.5381], ["C", 0.1667, 1.0, 0.5381], ["C", 0.3333, 0.3333, 0.5381], ["C", 0.5, 0.6667, 0.5381], ["C", 0.5, 0.1667, 0.5381], ["C", 0.6667, 0.5, 0.5381], ["C", 0.8333, 0.8333, 0.5381], ["C", 0.6667, 1.0, 0.5381], ["C", 0.8333, 0.3333, 0.5381], ["C", 0.0, 0.6667, 0.5381], ["C", 0.0, 0.1667, 0.5381], ["Si", 0.1667, 0.5, 0.4961], ["Si", 0.3333, 0.8333, 0.4961], ["Si", 0.1667, 1.0, 0.4961], ["Si", 0.3333, 0.3333, 0.4961], ["Si", 0.5, 0.6667, 0.4961], ["Si", 0.5, 0.1667, 0.4961], ["Si", 0.6667, 0.5, 0.4961], ["Si", 0.8333, 0.8333, 0.4961], ["Si", 0.6667, 1.0, 0.4961], ["Si", 0.8333, 0.3333, 0.4961], ["Si", 0.0, 0.6667, 0.4961], ["Si", 0.0, 0.1667, 0.4961], ["C", 0.1667, 0.6667, 0.4821], ["C", 0.3333, 0.0, 0.4821], ["C", 0.1667, 0.1667, 0.4821], ["C", 0.3333, 0.5, 0.4821], ["C", 0.5, 0.8333, 0.4821], ["C", 0.5, 0.3333, 0.4821], ["C", 0.6667, 0.6667, 0.4821], ["C", 0.8333, 0.0, 0.4821], ["C", 0.6667, 0.1667, 0.4821], ["C", 0.8333, 0.5, 0.4821], ["C", 0.0, 0.8333, 0.4821], ["C", 0.0, 0.3333, 0.4821], ["Si", 0.1667, 0.6667, 0.4402], ["Si", 0.3333, 0.0, 0.4402], ["Si", 0.1667, 0.1667, 0.4402], ["Si", 0.3333, 0.5, 0.4402], ["Si", 0.5, 0.8333, 0.4402], ["Si", 0.5, 0.3333, 0.4402], ["Si", 0.6667, 0.6667, 0.4402], ["Si", 0.8333, 0.0, 0.4402], ["Si", 0.6667, 0.1667, 0.4402], ["Si", 0.8333, 0.5, 0.4402], ["Si", 0.0, 0.8333, 0.4402], ["Si", 0.0, 0.3333, 0.4402], ["C", 1.0, 0.5, 0.4264], ["C", 0.1667, 0.8333, 0.4264], ["C", 0.0, 0.0, 0.4264], ["C", 0.1667, 0.3333, 0.4264], ["C", 0.3333, 0.6667, 0.4264], ["C", 0.3333, 0.1667, 0.4264], ["C", 0.5, 0.5, 0.4264], ["C", 0.6667, 0.8333, 0.4264], ["C", 0.5, 1.0, 0.4264], ["C", 0.6667, 0.3333, 0.4264], ["C", 0.8333, 0.6667, 0.4264], ["C", 0.8333, 0.1667, 0.4264], ["Si", 1.0, 0.5, 0.3844], ["Si", 0.1667, 0.8333, 0.3844], ["Si", 0.0, 0.0, 0.3844], ["Si", 0.1667, 0.3333, 0.3844], ["Si", 0.3333, 0.6667, 0.3844], ["Si", 0.3333, 0.1667, 0.3844], ["Si", 0.5, 0.5, 0.3844], ["Si", 0.6667, 0.8333, 0.3844], ["Si", 0.5, 1.0, 0.3844], ["Si", 0.6667, 0.3333, 0.3844], ["Si", 0.8333, 0.6667, 0.3844], ["Si", 0.8333, 0.1667, 0.3844], ["C", 0.1667, 0.6667, 0.3704], ["C", 0.3333, 0.0, 0.3704], ["C", 0.1667, 0.1667, 0.3704], ["C", 0.3333, 0.5, 0.3704], ["C", 0.5, 0.8333, 0.3704], ["C", 0.5, 0.3333, 0.3704], ["C", 0.6667, 0.6667, 0.3704], ["C", 0.8333, 0.0, 0.3704], ["C", 0.6667, 0.1667, 0.3704], ["C", 0.8333, 0.5, 0.3704], ["C", 0.0, 0.8333, 0.3704], ["C", 0.0, 0.3333, 0.3704], ["H", 0.1667, 0.6667, 0.3467], ["H", 0.3333, 0.0, 0.3467], ["H", 0.1667, 0.1667, 0.3467], ["H", 0.3333, 0.5, 0.3467], ["H", 0.5, 0.8333, 0.3467], ["H", 0.5, 0.3333, 0.3467], ["H", 0.6667, 0.6667, 0.3467], ["H", 0.8333, 0.0, 0.3467], ["H", 0.6667, 0.1667, 0.3467], ["H", 0.8333, 0.5, 0.3467], ["H", 0.0, 0.8333, 0.3467], ["H", 0.0, 0.3333, 0.3467], ["Si", 0.9959, 0.5055, 0.0015], ["Si", 0.1655, 0.8369, 0.9984], ["Si", 0.9961, 0.0003, 0.9988], ["Si", 0.1722, 0.3301, 0.0006], ["Si", 0.3244, 0.6601, 0.9989], ["Si", 0.3336, 0.1627, 0.9997], ["Si", 0.4974, 0.5007, 0.0006], ["Si", 0.6633, 0.8303, 0.9999], ["Si", 0.5055, 0.0003, 0.9989], ["Si", 0.663, 0.3341, 0.9991], ["Si", 0.8339, 0.6687, 0.9997], ["Si", 0.8398, 0.1766, 0.999], ["C", 0.1645, 0.6701, 0.0134], ["C", 0.336, 0.9982, 0.0131], ["C", 0.1659, 0.1621, 0.0139], ["C", 0.3319, 0.5, 0.0147], ["C", 0.4958, 0.829, 0.0129], ["C", 0.4975, 0.3325, 0.0136], ["C", 0.6671, 0.667, 0.0137], ["C", 0.8302, 0.0025, 0.0128], ["C", 0.6692, 0.1699, 0.0129], ["C", 0.8283, 0.5002, 0.0144], ["C", 0.9993, 0.835, 0.0134], ["C", 0.0055, 0.3393, 0.0133], ["Si", 0.1667, 0.6678, 0.0556], ["Si", 0.3337, 0.9994, 0.0553], ["Si", 0.1666, 0.1655, 0.0557], ["Si", 0.333, 0.5002, 0.0561], ["Si", 0.4989, 0.8324, 0.0553], ["Si", 0.4995, 0.333, 0.0556], ["Si", 0.667, 0.6669, 0.0558], ["Si", 0.8326, 0.0005, 0.0553], ["Si", 0.6671, 0.1672, 0.0553], ["Si", 0.8321, 0.5, 0.056], ["Si", 0.0001, 0.8338, 0.0554], ["Si", 0.001, 0.3343, 0.0557], ["C", 0.1667, 0.5, 0.0697], ["C", 0.3333, 0.8333, 0.0697], ["C", 0.1667, 1.0, 0.0697], ["C", 0.3333, 0.3333, 0.0697], ["C", 0.5, 0.6667, 0.0697], ["C", 0.5, 0.1667, 0.0697], ["C", 0.6667, 0.5, 0.0697], ["C", 0.8333, 0.8333, 0.0697], ["C", 0.6667, 1.0, 0.0697], ["C", 0.8333, 0.3333, 0.0697], ["C", 0.0, 0.6667, 0.0697], ["C", 0.0, 0.1667, 0.0697], ["Si", 0.1667, 0.5, 0.1117], ["Si", 0.3333, 0.8333, 0.1117], ["Si", 0.1667, 1.0, 0.1117], ["Si", 0.3333, 0.3333, 0.1117], ["Si", 0.5, 0.6667, 0.1117], ["Si", 0.5, 0.1667, 0.1117], ["Si", 0.6667, 0.5, 0.1117], ["Si", 0.8333, 0.8333, 0.1117], ["Si", 0.6667, 1.0, 0.1117], ["Si", 0.8333, 0.3333, 0.1117], ["Si", 0.0, 0.6667, 0.1117], ["Si", 0.0, 0.1667, 0.1117], ["C", 0.1667, 0.6667, 0.1257], ["C", 0.3333, 0.0, 0.1257], ["C", 0.1667, 0.1667, 0.1257], ["C", 0.3333, 0.5, 0.1257], ["C", 0.5, 0.8333, 0.1257], ["C", 0.5, 0.3333, 0.1257], ["C", 0.6667, 0.6667, 0.1257], ["C", 0.8333, 0.0, 0.1257], ["C", 0.6667, 0.1667, 0.1257], ["C", 0.8333, 0.5, 0.1257], ["C", 0.0, 0.8333, 0.1257], ["C", 0.0, 0.3333, 0.1257], ["Si", 0.1667, 0.6667, 0.1675], ["Si", 0.3333, 0.0, 0.1675], ["Si", 0.1667, 0.1667, 0.1675], ["Si", 0.3333, 0.5, 0.1675], ["Si", 0.5, 0.8333, 0.1675], ["Si", 0.5, 0.3333, 0.1675], ["Si", 0.6667, 0.6667, 0.1675], ["Si", 0.8333, 0.0, 0.1675], ["Si", 0.6667, 0.1667, 0.1675], ["Si", 0.8333, 0.5, 0.1675], ["Si", 0.0, 0.8333, 0.1675], ["Si", 0.0, 0.3333, 0.1675], ["C", 1.0, 0.5, 0.1814], ["C", 0.1667, 0.8333, 0.1814], ["C", 0.0, 0.0, 0.1814], ["C", 0.1667, 0.3333, 0.1814], ["C", 0.3333, 0.6667, 0.1814], ["C", 0.3333, 0.1667, 0.1814], ["C", 0.5, 0.5, 0.1814], ["C", 0.6667, 0.8333, 0.1814], ["C", 0.5, 1.0, 0.1814], ["C", 0.6667, 0.3333, 0.1814], ["C", 0.8333, 0.6667, 0.1814], ["C", 0.8333, 0.1667, 0.1814], ["Si", 1.0, 0.5, 0.2234], ["Si", 0.1667, 0.8333, 0.2234], ["Si", 0.0, 0.0, 0.2234], ["Si", 0.1667, 0.3333, 0.2234], ["Si", 0.3333, 0.6667, 0.2234], ["Si", 0.3333, 0.1667, 0.2234], ["Si", 0.5, 0.5, 0.2234], ["Si", 0.6667, 0.8333, 0.2234], ["Si", 0.5, 1.0, 0.2234], ["Si", 0.6667, 0.3333, 0.2234], ["Si", 0.8333, 0.6667, 0.2234], ["Si", 0.8333, 0.1667, 0.2234], ["C", 0.1667, 0.6667, 0.2373], ["C", 0.3333, 0.0, 0.2373], ["C", 0.1667, 0.1667, 0.2373], ["C", 0.3333, 0.5, 0.2373], ["C", 0.5, 0.8333, 0.2373], ["C", 0.5, 0.3333, 0.2373], ["C", 0.6667, 0.6667, 0.2373], ["C", 0.8333, 0.0, 0.2373], ["C", 0.6667, 0.1667, 0.2373], ["C", 0.8333, 0.5, 0.2373], ["C", 0.0, 0.8333, 0.2373], ["C", 0.0, 0.3333, 0.2373], ["H", 0.1667, 0.6667, 0.2611], ["H", 0.3333, 0.0, 0.2611], ["H", 0.1667, 0.1667, 0.2611], ["H", 0.3333, 0.5, 0.2611], ["H", 0.5, 0.8333, 0.2611], ["H", 0.5, 0.3333, 0.2611], ["H", 0.6667, 0.6667, 0.2611], ["H", 0.8333, 0.0, 0.2611], ["H", 0.6667, 0.1667, 0.2611], ["H", 0.8333, 0.5, 0.2611], ["H", 0.0, 0.8333, 0.2611], ["H", 0.0, 0.3333, 0.2611], ["O", 0.9256, 0.0173, 0.8102], ["Y", 0.1171, 0.5098, 0.6752], ["O", 0.2583, 0.4493, 0.7023], ["O", 0.9818, 0.5149, 0.965], ["O", 0.4933, 0.5004, 0.646], ["O", 0.8533, 0.6448, 0.9024], ["Y", 0.5556, 0.9221, 0.8601], ["Y", 0.9462, 0.4159, 0.7468], ["O", 0.5218, 0.0288, 0.6455], ["O", 0.6529, 0.8194, 0.963], ["O", 0.4243, 0.5611, 0.7831], ["O", 0.4335, 0.7922, 0.821], ["O", 0.6584, 0.8221, 0.7546], ["O", 0.6896, 0.8029, 0.8518], ["O", 0.4148, 0.808, 0.7216], ["O", 0.0154, 0.8809, 0.8543], ["O", 0.6765, 0.8308, 0.6466], ["Zr", 0.817, 0.4936, 0.9355], ["O", 0.2887, 0.9945, 0.7051], ["Y", 0.0685, 0.1114, 0.7446], ["O", 0.4881, 0.5041, 0.9649], ["Y", 0.0295, 0.8764, 0.8047], ["O", 0.7814, 0.6923, 0.7945], ["O", 0.0043, 0.9898, 0.6427], ["O", 0.8556, 0.8254, 0.6957], ["O", 0.4036, 0.007, 0.7616], ["O", 0.5636, 0.3275, 0.7992], ["Y", 0.4098, 0.605, 0.7347], ["O", 0.8644, 0.9544, 0.9046], ["O", 0.8422, 0.6691, 0.9628], ["O", 0.1922, 0.8477, 0.6433], ["Zr", 0.2148, 0.3934, 0.8629], ["Y", 0.3521, 0.9874, 0.9331], ["O", 0.3407, 0.1548, 0.9633], ["O", 0.4284, 0.0316, 0.855], ["Zr", 0.8741, 0.1797, 0.8051], ["O", 0.0786, 0.7045, 0.8155], ["Y", 0.8685, 0.0269, 0.6734], ["O", 0.832, 0.1737, 0.6445], ["O", 0.3533, 0.1577, 0.9026], ["O", 0.2903, 0.2237, 0.7578], ["Y", 0.3491, 0.3411, 0.8015], ["Y", 0.7364, 0.0077, 0.9358], ["O", 0.9271, 0.1956, 0.7592], ["Zr", 0.2437, 0.0424, 0.8665], ["Y", 0.0748, 0.883, 0.6774], ["O", 0.4132, 0.4514, 0.8479], ["Y", 0.4657, 0.086, 0.8068], ["O", 0.6176, 0.2056, 0.7207], ["O", 0.6962, 0.037, 0.6963], ["O", 0.8328, 0.5362, 0.7546], ["O", 0.9078, 0.3548, 0.6989], ["Y", 0.3617, 0.3263, 0.9322], ["O", 0.3009, 0.6362, 0.9625], ["Y", 0.615, 0.7687, 0.8012], ["O", 0.0343, 0.8902, 0.7534], ["Zr", 0.7189, 0.2287, 0.6778], ["O", 0.3239, 0.6731, 0.6465], ["Zr", 0.2809, 0.2996, 0.6755], ["O", 0.9805, 0.9953, 0.963], ["O", 0.1219, 0.1674, 0.8685], ["O", 0.1295, 0.709, 0.6975], ["O", 0.1697, 0.5899, 0.7583], ["O", 0.1577, 0.5482, 0.8575], ["O", 0.8868, 0.3796, 0.7969], ["O", 0.5974, 0.6115, 0.7104], ["O", 0.6725, 0.3316, 0.6456], ["Y", 0.2126, 0.8039, 0.7407], ["O", 0.6643, 0.0582, 0.794], ["O", 0.3151, 0.178, 0.6447], ["O", 0.5239, 0.0034, 0.9625], ["O", 0.8611, 0.2003, 0.9624], ["O", 0.1635, 0.8487, 0.9617], ["Zr", 0.7743, 0.4913, 0.8], ["O", 0.837, 0.6698, 0.6453], ["Y", 0.4742, 0.662, 0.9323], ["Zr", 0.6695, 0.6585, 0.6691], ["O", 0.4385, 0.3172, 0.7009], ["O", 0.6643, 0.3443, 0.9624], ["O", 0.1708, 0.8692, 0.8974], ["O", 0.1614, 0.3452, 0.6444], ["O", 0.5436, 0.5232, 0.9093], ["Y", 0.6139, 0.9992, 0.7422], ["O", 0.0966, 0.1255, 0.6969], ["O", 0.7947, 0.5288, 0.8445], ["O", 0.9838, 0.4975, 0.6413], ["O", 0.1467, 0.3501, 0.817], ["Y", 0.0133, 0.6473, 0.8661], ["O", 0.9205, 0.428, 0.9093], ["O", 0.2528, 0.4431, 0.9082], ["O", 0.5329, 0.8753, 0.9076], ["Y", 0.6514, 0.5881, 0.8687], ["Zr", 0.4175, 0.172, 0.7293], ["Y", 0.0774, 0.4122, 0.9391], ["O", 0.798, 0.1069, 0.8506], ["Y", 0.9797, 0.8498, 0.9298], ["O", 0.1837, 0.3199, 0.9645], ["Zr", 0.904, 0.9943, 0.8606], ["Y", 0.7921, 0.7176, 0.7415], ["O", 0.2574, 0.084, 0.8191], ["Y", 0.2158, 0.6014, 0.8085], ["Y", 0.3739, 0.863, 0.6748]]}, "structure_after_r2scan": {"lattice_angstrom": [[9.228, 5.328, 0.0], [-9.228, 5.328, 0.0], [0.0, 0.0, 45.092]], "sites_fractional": [["Si", 0.9971, 0.5005, 0.6064], ["Si", 0.1733, 0.835, 0.6072], ["Si", 0.0025, 0.9978, 0.6069], ["Si", 0.1637, 0.3334, 0.6077], ["Si", 0.3311, 0.6664, 0.6093], ["Si", 0.3307, 0.1672, 0.6085], ["Si", 0.4973, 0.4976, 0.6087], ["Si", 0.6678, 0.8333, 0.6088], ["Si", 0.5055, 0.0081, 0.6089], ["Si", 0.6681, 0.334, 0.6092], ["Si", 0.8367, 0.6658, 0.608], ["Si", 0.8343, 0.1694, 0.6076], ["C", 0.168, 0.6668, 0.5935], ["C", 0.3373, 0.004, 0.5942], ["C", 0.1656, 0.1675, 0.5937], ["C", 0.333, 0.5007, 0.5948], ["C", 0.5008, 0.8351, 0.596], ["C", 0.5001, 0.3333, 0.5951], ["C", 0.6667, 0.6661, 0.5951], ["C", 0.8337, 0.9999, 0.5948], ["C", 0.6693, 0.1697, 0.5938], ["C", 0.8306, 0.4997, 0.5934], ["C", 0.0029, 0.8317, 0.5938], ["C", 0.9996, 0.3335, 0.5934], ["Si", 0.1672, 0.6667, 0.5519], ["Si", 0.3344, 0.0011, 0.5522], ["Si", 0.1665, 0.1669, 0.552], ["Si", 0.3332, 0.5002, 0.5524], ["Si", 0.4999, 0.8336, 0.5528], ["Si", 0.5001, 0.3332, 0.5526], ["Si", 0.6664, 0.6662, 0.5525], ["Si", 0.8331, 0.9999, 0.5523], ["Si", 0.667, 0.1674, 0.5521], ["Si", 0.8322, 0.4998, 0.5519], ["Si", 0.0005, 0.8325, 0.5519], ["Si", 0.9998, 0.333, 0.5518], ["C", 0.1667, 0.5, 0.5381], ["C", 0.3333, 0.8333, 0.5381], ["C", 0.1667, 1.0, 0.5381], ["C", 0.3333, 0.3333, 0.5381], ["C", 0.5, 0.6667, 0.5381], ["C", 0.5, 0.1667, 0.5381], ["C", 0.6667, 0.5, 0.5381], ["C", 0.8333, 0.8333, 0.5381], ["C", 0.6667, 1.0, 0.5381], ["C", 0.8333, 0.3333, 0.5381], ["C", 0.0, 0.6667, 0.5381], ["C", 0.0, 0.1667, 0.5381], ["Si", 0.1667, 0.5, 0.4961], ["Si", 0.3333, 0.8333, 0.4961], ["Si", 0.1667, 1.0, 0.4961], ["Si", 0.3333, 0.3333, 0.4961], ["Si", 0.5, 0.6667, 0.4961], ["Si", 0.5, 0.1667, 0.4961], ["Si", 0.6667, 0.5, 0.4961], ["Si", 0.8333, 0.8333, 0.4961], ["Si", 0.6667, 1.0, 0.4961], ["Si", 0.8333, 0.3333, 0.4961], ["Si", 0.0, 0.6667, 0.4961], ["Si", 0.0, 0.1667, 0.4961], ["C", 0.1667, 0.6667, 0.4821], ["C", 0.3333, 0.0, 0.4821], ["C", 0.1667, 0.1667, 0.4821], ["C", 0.3333, 0.5, 0.4821], ["C", 0.5, 0.8333, 0.4821], ["C", 0.5, 0.3333, 0.4821], ["C", 0.6667, 0.6667, 0.4821], ["C", 0.8333, 0.0, 0.4821], ["C", 0.6667, 0.1667, 0.4821], ["C", 0.8333, 0.5, 0.4821], ["C", 0.0, 0.8333, 0.4821], ["C", 0.0, 0.3333, 0.4821], ["Si", 0.1667, 0.6667, 0.4402], ["Si", 0.3333, 0.0, 0.4402], ["Si", 0.1667, 0.1667, 0.4402], ["Si", 0.3333, 0.5, 0.4402], ["Si", 0.5, 0.8333, 0.4402], ["Si", 0.5, 0.3333, 0.4402], ["Si", 0.6667, 0.6667, 0.4402], ["Si", 0.8333, 0.0, 0.4402], ["Si", 0.6667, 0.1667, 0.4402], ["Si", 0.8333, 0.5, 0.4402], ["Si", 0.0, 0.8333, 0.4402], ["Si", 0.0, 0.3333, 0.4402], ["C", 1.0, 0.5, 0.4264], ["C", 0.1667, 0.8333, 0.4264], ["C", 0.0, 0.0, 0.4264], ["C", 0.1667, 0.3333, 0.4264], ["C", 0.3333, 0.6667, 0.4264], ["C", 0.3333, 0.1667, 0.4264], ["C", 0.5, 0.5, 0.4264], ["C", 0.6667, 0.8333, 0.4264], ["C", 0.5, 1.0, 0.4264], ["C", 0.6667, 0.3333, 0.4264], ["C", 0.8333, 0.6667, 0.4264], ["C", 0.8333, 0.1667, 0.4264], ["Si", 1.0, 0.5, 0.3844], ["Si", 0.1667, 0.8333, 0.3844], ["Si", 0.0, 0.0, 0.3844], ["Si", 0.1667, 0.3333, 0.3844], ["Si", 0.3333, 0.6667, 0.3844], ["Si", 0.3333, 0.1667, 0.3844], ["Si", 0.5, 0.5, 0.3844], ["Si", 0.6667, 0.8333, 0.3844], ["Si", 0.5, 1.0, 0.3844], ["Si", 0.6667, 0.3333, 0.3844], ["Si", 0.8333, 0.6667, 0.3844], ["Si", 0.8333, 0.1667, 0.3844], ["C", 0.1667, 0.6667, 0.3704], ["C", 0.3333, 0.0, 0.3704], ["C", 0.1667, 0.1667, 0.3704], ["C", 0.3333, 0.5, 0.3704], ["C", 0.5, 0.8333, 0.3704], ["C", 0.5, 0.3333, 0.3704], ["C", 0.6667, 0.6667, 0.3704], ["C", 0.8333, 0.0, 0.3704], ["C", 0.6667, 0.1667, 0.3704], ["C", 0.8333, 0.5, 0.3704], ["C", 0.0, 0.8333, 0.3704], ["C", 0.0, 0.3333, 0.3704], ["H", 0.1667, 0.6667, 0.3467], ["H", 0.3333, 0.0, 0.3467], ["H", 0.1667, 0.1667, 0.3467], ["H", 0.3333, 0.5, 0.3467], ["H", 0.5, 0.8333, 0.3467], ["H", 0.5, 0.3333, 0.3467], ["H", 0.6667, 0.6667, 0.3467], ["H", 0.8333, 0.0, 0.3467], ["H", 0.6667, 0.1667, 0.3467], ["H", 0.8333, 0.5, 0.3467], ["H", 0.0, 0.8333, 0.3467], ["H", 0.0, 0.3333, 0.3467], ["Si", 0.9957, 0.5037, 0.0017], ["Si", 0.1654, 0.8357, 0.9988], ["Si", 0.9941, 0.9987, 0.9986], ["Si", 0.1711, 0.3288, 0.0002], ["Si", 0.3252, 0.6597, 0.9989], ["Si", 0.333, 0.1615, 0.9998], ["Si", 0.497, 0.4989, 0.0007], ["Si", 0.6627, 0.8282, 0.0003], ["Si", 0.5057, 0.999, 0.999], ["Si", 0.6627, 0.333, 0.9991], ["Si", 0.8337, 0.6673, 0.0], ["Si", 0.8386, 0.1759, 0.9987], ["C", 0.1647, 0.6688, 0.0133], ["C", 0.336, 0.9974, 0.0132], ["C", 0.1648, 0.1608, 0.0135], ["C", 0.3314, 0.4988, 0.0145], ["C", 0.4957, 0.8279, 0.013], ["C", 0.4972, 0.3314, 0.0136], ["C", 0.6668, 0.6651, 0.0138], ["C", 0.8294, 0.0015, 0.0128], ["C", 0.6687, 0.1692, 0.0129], ["C", 0.8284, 0.499, 0.0144], ["C", 0.999, 0.8344, 0.0133], ["C", 0.0048, 0.3378, 0.0132], ["Si", 0.1668, 0.6675, 0.0556], ["Si", 0.3338, 0.9992, 0.0554], ["Si", 0.1662, 0.1652, 0.0555], ["Si", 0.3328, 0.4999, 0.0559], ["Si", 0.4987, 0.832, 0.0554], ["Si", 0.4995, 0.3327, 0.0556], ["Si", 0.6669, 0.6664, 0.0558], ["Si", 0.8324, 0.0005, 0.0552], ["Si", 0.667, 0.1671, 0.0553], ["Si", 0.8319, 0.4996, 0.056], ["Si", 0.0, 0.8337, 0.0554], ["Si", 0.0011, 0.3341, 0.0556], ["C", 0.1667, 0.5, 0.0697], ["C", 0.3333, 0.8333, 0.0697], ["C", 0.1667, 1.0, 0.0697], ["C", 0.3333, 0.3333, 0.0697], ["C", 0.5, 0.6667, 0.0697], ["C", 0.5, 0.1667, 0.0697], ["C", 0.6667, 0.5, 0.0697], ["C", 0.8333, 0.8333, 0.0697], ["C", 0.6667, 1.0, 0.0697], ["C", 0.8333, 0.3333, 0.0697], ["C", 0.0, 0.6667, 0.0697], ["C", 0.0, 0.1667, 0.0697], ["Si", 0.1667, 0.5, 0.1117], ["Si", 0.3333, 0.8333, 0.1117], ["Si", 0.1667, 1.0, 0.1117], ["Si", 0.3333, 0.3333, 0.1117], ["Si", 0.5, 0.6667, 0.1117], ["Si", 0.5, 0.1667, 0.1117], ["Si", 0.6667, 0.5, 0.1117], ["Si", 0.8333, 0.8333, 0.1117], ["Si", 0.6667, 1.0, 0.1117], ["Si", 0.8333, 0.3333, 0.1117], ["Si", 0.0, 0.6667, 0.1117], ["Si", 0.0, 0.1667, 0.1117], ["C", 0.1667, 0.6667, 0.1257], ["C", 0.3333, 0.0, 0.1257], ["C", 0.1667, 0.1667, 0.1257], ["C", 0.3333, 0.5, 0.1257], ["C", 0.5, 0.8333, 0.1257], ["C", 0.5, 0.3333, 0.1257], ["C", 0.6667, 0.6667, 0.1257], ["C", 0.8333, 0.0, 0.1257], ["C", 0.6667, 0.1667, 0.1257], ["C", 0.8333, 0.5, 0.1257], ["C", 0.0, 0.8333, 0.1257], ["C", 0.0, 0.3333, 0.1257], ["Si", 0.1667, 0.6667, 0.1675], ["Si", 0.3333, 0.0, 0.1675], ["Si", 0.1667, 0.1667, 0.1675], ["Si", 0.3333, 0.5, 0.1675], ["Si", 0.5, 0.8333, 0.1675], ["Si", 0.5, 0.3333, 0.1675], ["Si", 0.6667, 0.6667, 0.1675], ["Si", 0.8333, 0.0, 0.1675], ["Si", 0.6667, 0.1667, 0.1675], ["Si", 0.8333, 0.5, 0.1675], ["Si", 0.0, 0.8333, 0.1675], ["Si", 0.0, 0.3333, 0.1675], ["C", 1.0, 0.5, 0.1814], ["C", 0.1667, 0.8333, 0.1814], ["C", 0.0, 0.0, 0.1814], ["C", 0.1667, 0.3333, 0.1814], ["C", 0.3333, 0.6667, 0.1814], ["C", 0.3333, 0.1667, 0.1814], ["C", 0.5, 0.5, 0.1814], ["C", 0.6667, 0.8333, 0.1814], ["C", 0.5, 1.0, 0.1814], ["C", 0.6667, 0.3333, 0.1814], ["C", 0.8333, 0.6667, 0.1814], ["C", 0.8333, 0.1667, 0.1814], ["Si", 1.0, 0.5, 0.2234], ["Si", 0.1667, 0.8333, 0.2234], ["Si", 0.0, 0.0, 0.2234], ["Si", 0.1667, 0.3333, 0.2234], ["Si", 0.3333, 0.6667, 0.2234], ["Si", 0.3333, 0.1667, 0.2234], ["Si", 0.5, 0.5, 0.2234], ["Si", 0.6667, 0.8333, 0.2234], ["Si", 0.5, 1.0, 0.2234], ["Si", 0.6667, 0.3333, 0.2234], ["Si", 0.8333, 0.6667, 0.2234], ["Si", 0.8333, 0.1667, 0.2234], ["C", 0.1667, 0.6667, 0.2373], ["C", 0.3333, 0.0, 0.2373], ["C", 0.1667, 0.1667, 0.2373], ["C", 0.3333, 0.5, 0.2373], ["C", 0.5, 0.8333, 0.2373], ["C", 0.5, 0.3333, 0.2373], ["C", 0.6667, 0.6667, 0.2373], ["C", 0.8333, 0.0, 0.2373], ["C", 0.6667, 0.1667, 0.2373], ["C", 0.8333, 0.5, 0.2373], ["C", 0.0, 0.8333, 0.2373], ["C", 0.0, 0.3333, 0.2373], ["H", 0.1667, 0.6667, 0.2611], ["H", 0.3333, 0.0, 0.2611], ["H", 0.1667, 0.1667, 0.2611], ["H", 0.3333, 0.5, 0.2611], ["H", 0.5, 0.8333, 0.2611], ["H", 0.5, 0.3333, 0.2611], ["H", 0.6667, 0.6667, 0.2611], ["H", 0.8333, 0.0, 0.2611], ["H", 0.6667, 0.1667, 0.2611], ["H", 0.8333, 0.5, 0.2611], ["H", 0.0, 0.8333, 0.2611], ["H", 0.0, 0.3333, 0.2611], ["O", 0.9369, 0.0098, 0.8096], ["Y", 0.1168, 0.5007, 0.6747], ["O", 0.2609, 0.4427, 0.7019], ["O", 0.9819, 0.5129, 0.9651], ["O", 0.4954, 0.4982, 0.6461], ["O", 0.8553, 0.6463, 0.9029], ["Y", 0.5632, 0.9112, 0.8599], ["Y", 0.9475, 0.4011, 0.746], ["O", 0.521, 0.0254, 0.6454], ["O", 0.6538, 0.8143, 0.9635], ["O", 0.4291, 0.5463, 0.7823], ["O", 0.4326, 0.7733, 0.8214], ["O", 0.6595, 0.8094, 0.7548], ["O", 0.6972, 0.7943, 0.851], ["O", 0.4153, 0.7959, 0.7212], ["O", 0.0227, 0.8709, 0.854], ["O", 0.677, 0.8273, 0.6465], ["Zr", 0.8199, 0.4956, 0.9363], ["O", 0.29, 0.9832, 0.705], ["Y", 0.0689, 0.0959, 0.7447], ["O", 0.4879, 0.5003, 0.9649], ["Y", 0.0326, 0.8618, 0.8047], ["O", 0.7839, 0.6795, 0.7948], ["O", 0.003, 0.9857, 0.643], ["O", 0.8563, 0.821, 0.6961], ["O", 0.4055, 0.9942, 0.7616], ["O", 0.5739, 0.3201, 0.7996], ["Y", 0.4112, 0.5935, 0.7345], ["O", 0.877, 0.9514, 0.9038], ["O", 0.8437, 0.6675, 0.9629], ["O", 0.1941, 0.8439, 0.6432], ["Zr", 0.2215, 0.3845, 0.8624], ["Y", 0.3545, 0.9851, 0.9342], ["O", 0.3395, 0.1519, 0.9634], ["O", 0.4337, 0.0195, 0.8548], ["Zr", 0.8744, 0.1638, 0.8045], ["O", 0.0648, 0.6779, 0.8143], ["Y", 0.8716, 0.0255, 0.674], ["O", 0.8314, 0.1681, 0.6445], ["O", 0.3568, 0.1514, 0.9025], ["O", 0.291, 0.2106, 0.7581], ["Y", 0.3558, 0.33, 0.8016], ["Y", 0.7547, 0.0029, 0.9366], ["O", 0.9235, 0.1779, 0.7583], ["Zr", 0.2502, 0.0311, 0.8667], ["Y", 0.0749, 0.8764, 0.6771], ["O", 0.4216, 0.4469, 0.8477], ["Y", 0.4719, 0.0786, 0.8067], ["O", 0.6185, 0.1948, 0.721], ["O", 0.6878, 0.0227, 0.6952], ["O", 0.8397, 0.5258, 0.7549], ["O", 0.9071, 0.34, 0.6982], ["Y", 0.3651, 0.323, 0.9323], ["O", 0.3037, 0.6365, 0.962], ["Y", 0.6123, 0.7503, 0.8011], ["O", 0.0367, 0.8756, 0.7535], ["Zr", 0.7143, 0.2186, 0.6771], ["O", 0.3232, 0.6677, 0.6462], ["Zr", 0.2844, 0.2937, 0.6753], ["O", 0.9728, 0.991, 0.9625], ["O", 0.129, 0.1591, 0.868], ["O", 0.128, 0.6986, 0.6974], ["O", 0.1724, 0.5757, 0.7578], ["O", 0.158, 0.5343, 0.8573], ["O", 0.8927, 0.3648, 0.7966], ["O", 0.6001, 0.6007, 0.7105], ["O", 0.6729, 0.3277, 0.6457], ["Y", 0.2122, 0.79, 0.7403], ["O", 0.6643, 0.0425, 0.7942], ["O", 0.3158, 0.1727, 0.6445], ["O", 0.5234, 0.9989, 0.9628], ["O", 0.8594, 0.1992, 0.9622], ["O", 0.1638, 0.8469, 0.962], ["Zr", 0.7875, 0.4842, 0.8008], ["O", 0.837, 0.6674, 0.6451], ["Y", 0.4823, 0.6595, 0.9325], ["Zr", 0.6719, 0.6564, 0.6689], ["O", 0.4383, 0.3042, 0.7011], ["O", 0.6649, 0.3442, 0.9622], ["O", 0.1771, 0.8612, 0.8981], ["O", 0.1611, 0.3382, 0.6445], ["O", 0.5495, 0.5166, 0.9095], ["Y", 0.6141, 0.9865, 0.7417], ["O", 0.0996, 0.1177, 0.6972], ["O", 0.7963, 0.5139, 0.8458], ["O", 0.9856, 0.4971, 0.6415], ["O", 0.1567, 0.3422, 0.8167], ["Y", 0.0112, 0.6278, 0.8685], ["O", 0.9409, 0.4518, 0.9083], ["O", 0.2613, 0.441, 0.9076], ["O", 0.5515, 0.8698, 0.9072], ["Y", 0.6566, 0.5803, 0.8688], ["Zr", 0.4178, 0.1594, 0.7294], ["Y", 0.0945, 0.4291, 0.9388], ["O", 0.8049, 0.0966, 0.8498], ["Y", 0.9871, 0.8484, 0.9301], ["O", 0.1821, 0.3194, 0.9639], ["Zr", 0.9131, 0.986, 0.8599], ["Y", 0.7923, 0.7036, 0.7416], ["O", 0.2633, 0.072, 0.8191], ["Y", 0.2123, 0.5848, 0.8085], ["Y", 0.3766, 0.8561, 0.6745]]}, "definitions": "The barrier for holes is the channel's valence edge less the insulator's, and that for electrons is the insulator's conduction edge less the channel's. By our own rule, the glass's valence edge passes over one filled level for every 20 anions, which in oxides usually puts it 0.2 to 0.7 eV under the highest, and with nitrogen can put it further. Its conduction edge passes over up to as many empty levels that are spread over fewer than ten atoms.", "notes_on_the_results": {"caveats": ["Half or more of this design's stacks partly crystallised, so its mean barriers aren't those of a wholly amorphous insulator."]}, "run_times": ["r²SCAN and HSE06 on the channel's crystal (8 atoms): 8 s on 16 vCPUs (Intel Xeon).", "melt, quench and vibrations of the glass with PET-MAD, 6 runs (98 atoms): 1,967 to 2,085 s each on 4 vCPUs (AMD EPYC).", "r²SCAN relaxation of the glass in the DFT code, 6 runs (98 atoms): 103 to 769 s each on 16 vCPUs (AMD EPYC, Intel Xeon).", "levels of the glass in the DFT code, once with HSE06 and twice with dielectric-dependent PBE0, 6 runs (98 atoms): 238 to 758 s each on 16 vCPUs (AMD EPYC, Intel Xeon).", "melt and quench of the insulator on the channel with PET-MAD, 10 runs (270 atoms): 672 to 1,290 s each on 16 vCPUs (AMD EPYC, Intel Xeon).", "r²SCAN relaxation of the stack in the DFT code, 10 runs (366 atoms): 202 to 340 s each on 16 vCPUs (Intel Xeon)."]}